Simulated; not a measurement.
{"reaction": "AlF2Cl → AlFCl + F", "what": "Loss of F from chlorodifluoroaluminium as a radical, in the gas", "about": "Each species is calculated as one uncharged molecule in vacuum, in its lowest form found, whatever its form in a real solid, liquid or vapour. Molecules are chosen to fill series, and some have never been made.", "series": ["Loss of F from MF2Cl as a radical, in the gas", "Loss of X from AlClX2 as a radical, in the gas", "Loss of F from AlF2Z as a radical, in the gas", "Loss of F from AlFₙCl₃₋ₙ as a radical, in the gas"], "method": {"program": "The DFT code, in Gaussian basis sets, with all electrons and scalar relativity (X2C).", "structures": "Shapes, conformers and spins were searched with the learned potential OrbMol-v2. The lowest few of each spin were then relaxed in PBE0-D3(BJ), which also gave the harmonic vibrations. That used x2c-TZVPPall on C and H, and the energies' basis on other atoms.", "energies": "Single points on those structures, each with a search for lower electronic states, in x2c-TZVPPall (quadruple zeta from K on) with added diffuse functions, and with no counterpoise correction. Open shells are unrestricted, and so is a singlet where that lowers it. Each species has the spin that is lowest in ωB97M-V, which is the main method. ωB97M(2) is a double hybrid.", "CCSD(T)": "On restricted Hartree–Fock orbitals, in x2c-TZVPPall, plus MP2's change on going to x2c-QZVPPall with added diffuse functions. Hf to Hg instead have cc-pwCVTZ-PP and cc-pwCVQZ-PP, with core potentials. The valence is correlated, with any shells just under it, and the rest is frozen. It isn't extrapolated to a complete basis.", "thermal_terms": "An ideal gas at 1 bar, of rigid rotors with PBE0-D3(BJ)'s unscaled harmonic vibrations. The entropy of modes under about 100 cm⁻¹ is damped by Grimme's formula. Only one conformer counts, so entropies and free energies of floppy molecules are rough. All the methods share these terms, and the spin–orbit shift.", "charges_and_bond_orders": "Intrinsic charges and spin populations come from the DFT code's own form of intrinsic atomic orbitals, and bond orders are Wiberg–Mayer indices in similar orbitals.", "spin_orbit_coupling": "Only degenerate radicals' first-order lowering is counted, from their PBE0 orbitals, or for a free atom from the DFT code's built-in PBE atom."}, "check_against_measurements": "This reaction counts as unchecked, as the check had too few cases like it. On 36 measured main-group bond enthalpies (nearly all to H, halogens or alkyls, and none of them to Ga or In), ωB97M-V is off by a mean of 10 kJ/mol (3.1%), and passes the marks that were set beforehand.", "check_of_the_search": "Of 139 random reactions that were searched again, with 2.5 times the effort and other random starts, 0 of 263 species and 2 of 32 saddles came out over 4 kJ/mol lower. The largest fall in a barrier was 41 kJ/mol (13%). The reaction enthalpies moved by a mean of 0.1 kJ/mol (0.04%). That leaves out 1 whose repeat hadn't ended.", "products_less_reactants": {"enthalpy_at_298_K_kJ_per_mol": {"ωB97M-V": 643.4, "PBE0-D3(BJ)": 615.3, "r²SCAN-D4": 628.2, "ωB97M(2)": 634.4, "CCSD(T)": 646.5}, "agreement": "The 5 values agree on its sign. They span 31 kJ/mol, or 5% of ωB97M-V's.", "its_parts_kJ_per_mol": {"ωB97M-V electronic energy": 649.9, "spin–orbit shift": -1.7, "PBE0-D3(BJ) zero-point energy": -8.6, "heating to 298 K": 3.8}, "PBE0-D3(BJ)_entropy_at_298_K_J_per_mol_K": 143, "ωB97M-V_Gibbs_energy_at_1_bar_kJ_per_mol": {"298 K": 601, "500 K": 571, "700 K": 542}, "D3(BJ)_dispersion's_part_of_PBE0's_value_kJ_per_mol": 1.0}, "the_broken_bond_in_PBE0-D3(BJ)": {"ligand": "F", "distances_Å": {"Al–F": 1.631}, "bond_order": 0.66, "relaxed_force_constant_N_per_m": 500, "ligand's_intrinsic_charge_e": -0.6, "ligand's_Bader_charge_e": -0.86, "electronic_energy_to_part_the_unrelaxed_fragments_kJ_per_mol": 623, "their_relaxation_afterwards_kJ_per_mol": {"the rest": -2, "the ligand": 0}}, "ceilings_on_the_rate": {"method": "A rough ceiling, as no path was searched: the equilibrium constant, times the rate at which the two products would rejoin if every collision of hard spheres 5 Å across did so, and at most kT/h. A barrier to rejoining, a change of spin or the need to line up makes the real rate lower, perhaps by powers of ten. It's the forward rate alone, in the high-pressure limit, so a small molecule at a reactor's pressure can be far slower, and a surface far faster. The rates aren't checked against measurements, and an error of 10 kJ/mol changes one 8-fold at 300 °C. The methods share their entropies, whose error can be tenfold too, and isn't in the spread.", "200 °C": {"log10_of_the_rate_per_s": {"ωB97M-V": -53.5, "PBE0-D3(BJ)": -50.4, "r²SCAN-D4": -51.9, "ωB97M(2)": -52.5, "CCSD(T)": -53.9}, "spread_across_methods_in_powers_of_ten": 3.4, "in_ωB97M-V": {"set_by": "the products' parting", "ΔH_kJ_per_mol": 644, "log10_of_the_prefactor_of_exp(−ΔH/RT)_per_s": 17.6}}, "300 °C": {"log10_of_the_rate_per_s": {"ωB97M-V": -41.2, "PBE0-D3(BJ)": -38.6, "r²SCAN-D4": -39.8, "ωB97M(2)": -40.3, "CCSD(T)": -41.4}, "spread_across_methods_in_powers_of_ten": 2.8, "in_ωB97M-V": {"set_by": "the products' parting", "ΔH_kJ_per_mol": 644, "log10_of_the_prefactor_of_exp(−ΔH/RT)_per_s": 17.6}}, "400 °C": {"log10_of_the_rate_per_s": {"ωB97M-V": -32.5, "PBE0-D3(BJ)": -30.3, "r²SCAN-D4": -31.3, "ωB97M(2)": -31.8, "CCSD(T)": -32.7}, "spread_across_methods_in_powers_of_ten": 2.4, "in_ωB97M-V": {"set_by": "the products' parting", "ΔH_kJ_per_mol": 644, "log10_of_the_prefactor_of_exp(−ΔH/RT)_per_s": 17.5}}}, "species": [{"species": "AlF2Cl", "name": "chlorodifluoroaluminium", "formula": "AlClF2", "spin": "singlet", "starts_relaxed": {"by the learned potential": 16, "by DFT, until clearly higher": 3}, "in_PBE0-D3(BJ)": {"bonds_to_the_centre": [{"ligand": "F", "count": 2, "distances_Å": {"Al–F": 1.631}, "bond_order": 0.66, "relaxed_force_constant_N_per_m": 500, "ligand's_intrinsic_charge_e": -0.6}, {"ligand": "Cl", "count": 1, "distances_Å": {"Al–Cl": 2.06}, "bond_order": 1.0, "relaxed_force_constant_N_per_m": 296, "ligand's_intrinsic_charge_e": -0.35}], "angles_degrees": {"Cl–Al–F": [120], "F–Al–F": [119]}, "centre's_charge_e": {"intrinsic": 1.56, "Bader": 2.52}, "dipole_moment_D": 0.51, "highest_filled_level_eV": -9.99, "orbital_gap_eV": 8.38, "zero_point_energy_kJ_per_mol": 17.7, "entropy_at_298_K_J_per_mol_K": 299, "strongest_harmonic_infrared_bands_[cm⁻¹,km/mol]": [[232, 33], [264, 90], [510, 41], [829, 183], [946, 156]], "atoms_Å": "Al 0.000 0.000 0.000; F -0.262 -0.117 -1.605; F 1.138 1.034 0.543; Cl -1.091 -1.142 1.322"}}, {"species": "AlFCl", "name": "chlorofluoroaluminium", "formula": "AlClF", "spin": "doublet", "⟨S²⟩_in_ωB97M-V": 0.751, "starts_relaxed": {"by the learned potential": 8, "by DFT, until clearly higher": 3}, "in_PBE0-D3(BJ)": {"bonds_to_the_centre": [{"ligand": "F", "count": 1, "distances_Å": {"Al–F": 1.648}, "bond_order": 0.68, "relaxed_force_constant_N_per_m": 446, "ligand's_intrinsic_charge_e": -0.6}, {"ligand": "Cl", "count": 1, "distances_Å": {"Al–Cl": 2.1}, "bond_order": 1.02, "relaxed_force_constant_N_per_m": 241, "ligand's_intrinsic_charge_e": -0.36}], "angles_degrees": {"Cl–Al–F": [119]}, "centre's_charge_e": {"intrinsic": 0.97, "Bader": 1.7}, "centre's_intrinsic_spin_population": 0.86, "dipole_moment_D": 1.67, "highest_filled_level_eV": -6.89, "orbital_gap_eV": 3.52, "zero_point_energy_kJ_per_mol": 9.1, "entropy_at_298_K_J_per_mol_K": 284, "strongest_harmonic_infrared_bands_[cm⁻¹,km/mol]": [[186, 18], [504, 90], [833, 134]], "atoms_Å": "Al 0.000 0.000 0.000; F -0.321 0.930 1.322; Cl 1.999 -0.374 -0.524"}}, {"species": "F", "name": "fluorine atom", "formula": "F", "smiles": "[F]", "spin": "doublet", "⟨S²⟩_in_ωB97M-V": 0.752}], "run_times": ["search over shapes, conformers and spins, with the learned potential OrbMol-v2, 2 runs (3 to 4 atoms): 12 to 19 s each on 4 vCPUs (AMD EPYC).", "PBE0-D3(BJ) relaxations and vibrations, in the DFT code, 3 runs (1 to 4 atoms): 4 to 58 s each on 4 vCPUs (AMD EPYC).", "single points in four functionals, with PBE0's charges and bond orders, in the DFT code, 3 runs (1 to 4 atoms): 3 to 23 s each on 4 vCPUs (AMD EPYC).", "CCSD(T) in a triple-zeta basis, and MP2 in a quadruple-zeta one, in the DFT code, 3 runs (1 to 4 atoms): 4 to 13 s each on 4 vCPUs (AMD EPYC).", "PBE0-D3(BJ) single points of the two unrelaxed fragments, in the DFT code (3 atoms): 5 s on 4 vCPUs (AMD EPYC)."]}